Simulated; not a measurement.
{"formula": "Y6RhAg5", "space_group": "Cmmm", "property": "relaxed structure and formation energy", "method": {"name": "r²SCAN", "program": "dft", "known_error": "On alloys and other crystals with few anions or none in our tests, it missed measured formation enthalpies by 0.05 eV per atom and volumes by 1.5% on average. Its competing phases and elements may have used any of our builds. Put on one zero, their energies agreed within 0.13 meV per atom in nine of ten, but about one magnetic run in fifty ended in another state."}, "notes": ["A learned potential took the relaxation's first steps, and DFT finished it. No distortion of lower symmetry was looked for, except any that an order of spins or orbitals brings, so the crystal may be unstable against one.", "The hull is built from a list of measured and predicted phases of these elements, in the same method. Most of those were relaxed by a learned potential and then loosely by DFT, which in a few left the potential's cell as it was.", "In our tests the cohesive energies of 22 transition metals missed by 0.4 eV per atom on average, and a compound carries its elements' errors in proportion.", "The states at the Fermi level are averaged over about 0.1 eV.", "A label such as Y1 counts that element's sites, in the structure's order.", "The formation energy is relative to hcp Y (ferromagnetic in r²SCAN, unlike the real metal; the moments lower that metal by about 40 meV per Y atom), fcc Rh and fcc Ag.", "Our list of phases has no other structure of this formula, so none was compared."], "values": {"formation_energy_eV_per_atom": -0.412, "energy_above_hull_meV_per_atom": 4, "cohesive_energy_eV_per_atom": 4.12, "band_gap_eV": 0.0, "states_at_fermi_level_per_eV_per_atom": 0.63, "unenhanced_sommerfeld_coefficient_mJ_per_K2_per_mol_of_atoms": 1.49, "density_g_per_cm3": 7.03, "volume_Å3_per_atom": 23.14, "magnetic_order": "none", "dimensions_of_bonding": 3, "is_polar": false, "nearest_neighbours_Å": {"Y–Rh": 3.01, "Y–Ag": 3.05}, "neighbours": {"Y1": "2 Rh at 3.06 Å, 6 Ag (2 at 3.14, 2 at 3.16 and 2 at 3.17 Å) and 5 Y (1 at 3.43 and 4 at 3.51 Å)", "Y2": "1 Rh at 3.01 Å, 7 Ag at 3.05 to 3.21 Å and 6 Y at 3.51 to 3.72 Å", "Rh": "8 Y (4 at 3.01 and 4 at 3.06 Å) [cube]", "Ag1": "8 Y (4 at 3.05 and 4 at 3.16 Å) and 4 Ag at 3.59 Å", "Ag2": "8 Y (2 at 3.08, 4 at 3.09 and 2 at 3.14 Å) and 4 Ag (2 at 3.44 and 2 at 3.61 Å)", "Ag3": "8 Y (4 at 3.13, 2 at 3.17 and 2 at 3.21 Å) and 6 Ag (2 at 3.57, 2 at 3.59 and 2 at 3.61 Å)"}, "shortest_distances_of_other_pairs_Å": {"Rh–Ag": 3.61}, "lowest_mixture_of_other_formulas": [{"formula": "YAg", "space_group": "Pm-3m", "share_of_atoms": 0.75, "formation_energy_eV_per_atom": -0.323, "structure_is_from": "the Materials Project"}, {"formula": "Y3Rh2Ag", "space_group": "P4/mmm", "share_of_atoms": 0.25, "formation_energy_eV_per_atom": -0.696, "structure_is_from": "OQMD"}], "energy_above_that_mixture_meV_per_atom": 4}, "structure": {"cell": {"a": 5.063, "b": 15.196, "c": 7.217}, "sites": [["Y", "4k", 0, 0, 0.2379], ["Y", "8n", 0, 0.3397, 0.2444], ["Rh", "2b", 0.5, 0, 0], ["Ag", "2c", 0.5, 0, 0.5], ["Ag", "4i", 0, 0.1732, 0], ["Ag", "4j", 0, 0.1671, 0.5]], "relaxed_in": "r²SCAN", "before_relaxation": {"source": "a calculated one from the Alexandria database", "space_group": "Cmmm", "cell": {"a": 5.087, "b": 15.292, "c": 7.251}, "sites": [["Y", "4k", 0, 0, 0.2374], ["Y", "8n", 0, 0.3401, 0.2443], ["Rh", "2b", 0.5, 0, 0], ["Ag", "2c", 0.5, 0, 0.5], ["Ag", "4i", 0, 0.1737, 0], ["Ag", "4j", 0, 0.1671, 0.5]]}}, "notes_on_the_results": {"notes": ["The relaxed crystal is itself among the listed phases, one from Alexandria.", "No lower state came from starting with parallel or opposed spins."]}, "run_times": {"relaxation_and_ground_state": ["The learned potential PET-MAD, first guess at the structure, which DFT may not use (12 atoms): 16 s on 4 vCPUs (AMD EPYC).", "r²SCAN single point, 18 runs: from 13 s (12 atoms, 144 k-points, spin-polarised, light settings) to 1.8 min (24 atoms, 72 k-points, spin-polarised, light settings) on 4 vCPUs, summing to 11 min.", "r²SCAN relaxation, 2 runs (12 atoms): 24 s (144 k-points, 5 steps) and 81 s (320 k-points, 4 steps) on 4 vCPUs (AMD EPYC).", "r²SCAN single point with band energies (12 atoms, 160 k-points, bands at 152 k-points): 48 s on 4 vCPUs (Intel Xeon 6975P-C).", "Together these used 57 vCPU-minutes."]}}